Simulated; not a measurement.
{"formula": "KYbSiS4", "space_group": "P2_1", "property": "relaxed structure and ground state", "method": {"name": "rVV10", "program": "VASP 6.6.1", "in_general": "The crystal is relaxed with density functional theory in VASP, a plane-wave PAW code, using rVV10, a nonlocal van der Waals functional, with spin. DFT starts from a learned potential's guess (PET-MAD or PET-OMat) where that lies near the starting structure, and from the starting structure too where the guess goes far. A few collinear magnetic orders are tried wherever a moment survives, and the relaxation keeps the starting symmetry unless such an order lowers it. All this is at 0 K, for perfectly ordered crystals, without zero-point energy, spin–orbit coupling or a Hubbard U. VASP gives the energies, forces and stresses, and our own optimiser moves the atoms and the cell, with the stress corrected for the finite cutoff.", "caveats": ["The ground state's runs didn't search the filling of the open d or f shell, so a state of lower energy, perhaps with a gap, may have been missed."]}, "notes": ["Yb's 4f electrons are in the valence. Functionals often place such levels poorly, and we haven't tested rVV10 on them."], "caution": "Some of these results are doubtful; see the notes after them.", "structure": {"cell": {"a": 6.463, "b": 6.581, "c": 8.473, "beta": 107.99}, "sites": [["K", "2a", 0.2282, 0, 0.435], ["Yb", "2a", 0.2655, 0.9721, 0.9449], ["Si", "2a", 0.2834, 0.5188, 0.1813], ["S", "2a", 0.077, 0.5731, 0.9333], ["S", "2a", 0.0879, 0.5209, 0.3413], ["S", "2a", 0.4726, 0.2521, 0.7725], ["S", "2a", 0.4781, 0.2491, 0.2079]], "relaxed_in": "rVV10", "starting_structure": "a measured one from the Crystallography Open Database", "before_relaxation": {"space_group": "P2_1", "cell": {"a": 6.316, "b": 6.557, "c": 8.571, "beta": 108.09}, "sites": [["K", "2a", 0.2301, 0, 0.4358], ["Yb", "2a", 0.2693, 0.9786, 0.9505], ["Si", "2a", 0.2821, 0.5157, 0.174], ["S", "2a", 0.0746, 0.5715, 0.931], ["S", "2a", 0.0833, 0.5148, 0.3298], ["S", "2a", 0.4751, 0.2507, 0.7815], ["S", "2a", 0.4825, 0.2515, 0.2002]]}}, "values": {"volume_Å3_per_atom": 24.48, "density_g_per_cm3": 3.57, "formation_energy_eV_per_atom": -1.319, "band_gap_eV": 0.0, "magnetic_order": "ferromagnetic", "net_spin_moment_μB_per_formula_unit": 0.99, "largest_atomic_spin_moment_μB": 0.59}, "measured": ["Measured at 298 K: a = 6.316 Å, b = 6.557 Å, c = 8.571 Å and β = 108.09° (Zeitschrift für Kristallographie - New Crystal Structures 220, 293, 2005; COD 8102900). The relaxed volume is 1.6% larger. In the measured cell, the relaxed fractional coordinates put every atom within 0.11 Å of its measured place."], "notes_on_the_results": {"notes": ["Relaxed KYbSiS₄: space group P2_1, 14 atoms in the primitive cell, 24.48 Å³ per atom, 3.57 g/cm³", "Neighbours: K has 8 S at 3.17 to 3.57 Å [1 more S at 4.24 Å]. Yb has 7 S at 2.79 to 2.92 Å. Si has 4 S (1 at 2.12, 1 at 2.14 and 2 at 2.15 Å) [SiS₄ tetrahedron, angles 101 to 115°]. S1 has 1 Si at 2.14 Å, 2 Yb at 2.80 and 2.88 Å and 1 K at 3.17 Å. S2 has 1 Si at 2.12 Å, 1 Yb at 2.79 Å and 3 K (1 at 3.19, 1 at 3.31 and 1 at 3.57 Å). S3 and S4 have 1 Si at 2.15 Å, 2 Yb at 2.81 to 2.92 Å and 2 K at 3.26 to 3.46 Å. The shortest Yb–Si distance is 3.39 Å and K–Si 3.77 Å.", "DFT ends in this structure both from the starting structure and from a learned potential's guess.", "Formation energy: −1.319 eV per atom, from bcc K (space group Im-3m), fcc Yb (space group Fm-3m), Si (space group Fd-3m) and orthorhombic S₈ (space group Fddd).", "Magnetism: undecided, since the lowest states are too close to rank with confidence. One has opposed spins and no net moment, and the results here are for another, which is ferromagnetic, with a net moment of 0.99 μB per formula unit (μ₀M = 0.067 T). The moments within atomic spheres, whose radii are about 0.4 of each atom's shortest bond and so grow with it, are Yb 0.59, S1 0.05, S2 0.04, S3 0.06, S4 0.06 μB.", "This is the lowest state found from 11 collinear starts. On the structure relaxed from parallel spins, rougher runs with fewer k-points give the states these energies in meV per Yb, by the share of Yb–Yb pairs that are opposed: half at 4.37 Å, half at 5.05 Å, none at 6.46 Å and half at 7.97 Å, −0.2; none at 4.37 Å, all at 5.05 Å, all at 6.46 Å and none at 7.97 Å, −0.1; parallel, 0; none at 4.37 Å, all at 5.05 Å, all at 6.46 Å and all at 7.97 Å, +0.1; all at 4.37 Å, all at 5.05 Å, none at 6.46 Å and none at 7.97 Å, +0.4. The differences below zero are too small for those runs to tell, and weren't followed up. The list leaves out further states, from +0.3 up.", "Band gap (rVV10): none, so it is a metal. The density of states at the Fermi level, averaged over about 0.1 eV, is 0.60 per eV per atom. Its spin polarisation is 78%, in favour of the minority spin. It is on the verge of being a half-metal, and isn't counted as one: the majority spin has a gap of 3.17 eV, with the Fermi level within 0.05 eV of its lower edge."]}, "run_times": {"this_calculation": ["VASP, rVV10 single point, 11 runs (14 atoms): from 3.1 min (18 k-points, spin-polarised, light settings) to 18 min (150 k-points, spin-polarised) on 16 vCPUs, summing to 83 min.", "VASP, rVV10 single point, 9 runs (28 atoms, spin-polarised): from 14 min to 2.3 h (both of those: 36 k-points, light settings) on 32 vCPUs, summing to 7.6 h.", "The learned potential PET-OMat, finite-difference Hessian to precondition DFT's relaxation, 4 runs: from 10 s (14 atoms) to 11 s (28 atoms) on 4 vCPUs, summing to 42 s.", "VASP, rVV10 relaxation, 3 runs (14 atoms, spin-polarised): from 16 min (24 k-points, 5 steps) to 2.0 h (60 k-points, 14 steps) on 16 vCPUs (Intel Xeon), summing to 2.6 h.", "VASP, rVV10 relaxation (28 atoms, 32 k-points, spin-polarised, 5 steps): 58 min on 32 vCPUs (AMD EPYC).", "VASP, rVV10 single point with band energies (14 atoms, 144 k-points, bands at 225 k-points, spin-polarised): 32 min on 16 vCPUs (AMD EPYC).", "Together these used 345 vCPU-hours."]}}